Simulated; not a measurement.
{"formula": "BaZn3V2O8(OH)2", "space_group": "R-3m", "property": "point defect", "of": {"defect": "N on O's site", "site": ["O", "6c", 0, 0, 0.2102]}, "method": {"name": "HSE06 supercell at one k-point, with the atoms held where r²SCAN left them after a search in PBEsol, and corrected for its size", "program": "VASP 6.6.1, with our DFT code for the band gap and the permittivities, and pydefect 0.10.1 for the correction"}, "notes": ["Each charge's spin was chosen at a k-point that splits degenerate levels, and in PBEsol unless another came close there, so a higher one may be the true one. Only the nearest neighbours are listed, so longer bonds may be left out.", "In such a compound of V, HSE06's gap may be too wide as well as too narrow, and the levels' depths err with it.", "The remaining notes are on the crystal's structure and ground state.", "In our tests on thirteen oxides of pentavalent V, the gap in r²SCAN was from 13% narrower than the measured one to 30% wider, and more often wider."], "caution": "Some of these results are doubtful; see the notes after them.", "structure": {"cell": {"a": 5.941, "c": 20.941}, "sites": [["Ba", "3a", 0, 0, 0], ["Zn", "9d", 0.5, 0, 0.5], ["V", "6c", 0, 0, 0.4121], ["O", "6c", 0, 0, 0.2102], ["O", "6c", 0, 0, 0.3326], ["O", "18h", 0.1607, 0.8393, 0.562], ["H", "6c", 0, 0, 0.2577]], "relaxed_in": "r²SCAN", "starting_structure": "a measured one from the Crystallography Open Database"}, "values": {"host_band_gap_eV": 4.66, "stable_charges": [1, 0, -1], "transition_levels": [{"charges": "+1/0", "above_valence_band_eV": 0.77, "below_conduction_band_eV": 3.89}, {"charges": "0/-1", "above_valence_band_eV": 1.44, "below_conduction_band_eV": 3.22}]}, "ground_state": {"method": "r²SCAN", "program": "our DFT code", "energy_above_hull_meV_per_atom": 0, "magnetic_order": "none"}, "notes_on_the_results": {"notes": ["By its imaginary polar vibration the perfect crystal would distort at 0 K, and these numbers are for the undistorted form.", "Charges from +1 to −1 were calculated, in a supercell of 72 atoms whose images lie 9.8 Å apart. There, at one mean-value k-point, away from Γ, VASP relaxed eleven defect structures with PBEsol, and then, with r²SCAN, the best at each charge that the defect held. A relaxation stops, often at its first step in the second functional, once it is predicted to gain under 4 meV more in the first or 8 meV in the second, and that gain is counted. One that runs out of steps may have up to 50 meV left. The size correction (after Kumagai and Oba) uses a static permittivity taken as 12 to 54 by axis. In our DFT code's perturbation theory with r²SCAN a polar vibration is imaginary, at 21i cm⁻¹, so the crystal has no static permittivity of its own, and that vibration is taken as real and very soft. Of three sites it is on the one that is lowest at a charge of −1, by 0.49 and 0.55 eV in PBEsol. Its other charges were started only there, and on another site its levels may differ.", "VASP then ran HSE06 on four of the defect's structures and on the perfect cell, with the atoms held. Those are the states that were stable in r²SCAN or might become so, and the hybrid hasn't tested any other charge. The valence-band top is the perfect cell's highest level, moved by r²SCAN's step from its k-point to the true top, and the gap of 4.7 eV is HSE06's by our DFT code.", "As the Fermi level rises through the gap, the defect's charge goes from +1 to 0, then −1. (+1/0) lies 0.77 eV above the valence-band top and 3.89 eV below the conduction-band bottom. (0/−1) lies 1.44 eV above the valence-band top and 3.22 eV below the conduction-band bottom.", "Counting from the valence-band top, the study from r²SCAN's energies, in the same gap, has (+1/0) at 1.21 eV; (0/−1) at 1.70 eV.", "At a charge of −1, it has 1 H at 1.01 Å, where O had 1 H at 1.00 Å. At a charge of 0, with one unpaired electron and 51% of the atoms' spin on one N, it has 1 H at 1.03 Å, where O had 1 H at 1.00 Å. At a charge of +1, with two unpaired electrons and 46% of the atoms' spin on one N, it has 1 H at 1.04 Å, where O had 1 H at 1.00 Å."], "on_the_method": {"known_error": "Only two deep acceptors' levels were checked, which were 0.06 and 0.13 eV deeper than measured."}}, "run_times": {"this_property": ["Our DFT code, r²SCAN single point (18 atoms, 50 k-points): 10 s on 4 vCPUs (AMD EPYC).", "Our DFT code, HSE06 single point with band energies (18 atoms, 25 k-points, bands at 3 k-points): 56 s on 16 vCPUs (AMD EPYC).", "Our DFT code, r²SCAN single point with band energies (18 atoms, 108 k-points, bands at 4 k-points): 11 s on 4 vCPUs (AMD EPYC).", "Our DFT code, r²SCAN DFPT Γ-point phonons, permittivity and Born charges with their ground state (18 atoms, 50 k-points, further k-points of its own for the field's response): 32 s on 16 vCPUs (AMD EPYC).", "pydefect, finite-size charge corrections, 17 runs: 2 to 4 s each on 4 vCPUs, summing to 46 s.", "Its runs, timed or not, include those on the perfect crystal, and the semilocal search for the defect's structures."]}}